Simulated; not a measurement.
{"formula": "FeIr2", "space_group": "Cmcm", "property": "altermagnetism and spin splitting", "method": {"name": "r²SCAN", "program": "dft", "known_error": "Its classing of a given order agreed with a second analysis for all 137 antiferromagnets in our tests, so it is as sure as the calculated order and structure."}, "notes": ["The values leave out spin–orbit coupling.", "The remaining notes are on the crystal's structure and ground state.", "r²SCAN puts the magnetic metals Cr, Fe and Co too low in energy beside many of their compounds, so one that has been made can seem unstable, most of all where that element is among its competing phases.", "A non-collinear magnetic order, of which none was calculated, may be lower.", "r²SCAN can give a metal moments that are too large, or that the real one lacks, and can choose the wrong order."], "caution": "The crystal's structure or ground state is in some doubt; see the notes after the results.", "values": {"is_altermagnet": false, "largest_spin_moment_within_a_sphere_μB": 3.04}, "structure": {"cell": {"a": 2.724, "b": 13.809, "c": 4.331}, "sites": [["Fe", "4c", 0, 0.1082, 0.25], ["Ir", "4c", 0, 0.4422, 0.25], ["Ir", "4c", 0, 0.7738, 0.25]], "relaxed_in": "r²SCAN", "starting_structure": "a calculated one from the Alexandria database"}, "ground_state": {"method": "r²SCAN", "program": "dft", "energy_above_hull_meV_per_atom": 96, "magnetic_order": "antiferromagnetic"}, "notes_on_the_results": {"notes": ["In the calculated order, spins are parallel out to 2.72 Å, and opposed in half of the Fe–Fe pairs at 3.69 Å and in all at 4.33 Å. The real crystal's pattern can be another.", "It isn't an altermagnet, since a translation takes one spin's atoms to the other's, which makes the two spins' bands the same at every k-point. None of the orders that were searched is one.", "The remaining notes are on the crystal's structure and ground state.", "Another structure of this formula, one from Alexandria in space group C2/m, lies 46 meV per atom below the crystal.", "In its magnetic order, a distortion strains the crystal by up to 0.2% and shifts atoms by up to 0.02 Å, which is averaged out in the structure that is given."]}}